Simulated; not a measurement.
{"formula": "CaCo(PO4)2", "space_group": "C2/m", "property": "magnetic moments under pressure", "method": {"name": "r²SCAN+U (U = 2.3 eV on Co), from cells of slightly less and more volume with the shape and atoms relaxed, at 0 K", "program": "dft", "known_error": "In our tests of r²SCAN on three strongly magnetic metals, the net moment's fall with pressure was within 12% of the measured one in two of them, but three times too small in YFe₂, and in 29 crystals whose d ln m/d ln V was 1 or more, another meta-GGA found no magnetic order in half, and typically differed by a factor of two in the rest."}, "notes": ["The remaining notes are on the crystal's structure and ground state.", "r²SCAN+U can choose the wrong magnetic order, or give one to a crystal that really has none."], "caution": "The crystal's structure or ground state is in some doubt; see the notes after the results.", "values": {"log_moment_slope_with_log_volume": 1.83, "hydrostatic_bulk_modulus_GPa": 55.5}, "structure": {"cell": {"a": 7.834, "b": 5.276, "c": 6.972, "beta": 93.13}, "sites": [["Ca", "2a", 0, 0, 0], ["Co", "2c", 0, 0, 0.5], ["P", "4i", 0.3648, 0, 0.725], ["O", "4i", 0.2329, 0, 0.5529], ["O", "4i", 0.2876, 0, 0.9216], ["O", "8j", 0.0272, 0.2572, 0.2854]], "relaxed_in": "r²SCAN+U (U = 2.3 eV on Co)", "starting_structure": "a calculated one from the Open Quantum Materials Database"}, "ground_state": {"method": "r²SCAN+U", "program": "dft", "energy_above_hull_meV_per_atom": 103, "magnetic_order": "ferromagnetic"}, "notes_on_the_results": {"notes": ["With 2% less and more volume (steps of 0.02 in ln V), and the shape and atoms relaxed, in the same magnetic order, the pressure changes by +1.13 and −1.09 GPa, which is a bulk modulus of 55.5 GPa. Each 1% of volume changes a by 0.65%, b by 0.12% and c by 0.21%, and the angles too.", "The integral of the spin density's size, which is 0.35 μB per atom, changes by −3.71% when squeezed and by +3.61% when stretched, so d ln m/d ln V is 1.83. The net moment doesn't change.", "The remaining notes are on the crystal's structure and ground state.", "The ground state's Fermi level lies about 0.4 eV below a gap of about 0.9 eV, with 1 hole between them for every 12 atoms.", "The crystal comes out as a metal with its U, which suits insulators: a U favours moments, and an order of charges or orbitals that would open a gap can be missed."]}, "run_times": {"this_property": ["r²SCAN+U relaxation in a fixed cell, 7 runs (12 atoms, 675 k-points, spin-polarised): from 26 s (1 step) to 87 s (7 steps) on 16 vCPUs (AMD EPYC), summing to 6.9 min."]}}